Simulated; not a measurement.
{"formula": "Tl3WO7", "space_group": "Cmcm", "property": "relaxed structure and formation energy", "method": {"name": "r²SCAN", "program": "our DFT code", "known_error": "On oxides and halides in our tests, it missed measured formation enthalpies by 0.07 eV per atom and volumes by 1% on average. Its competing phases and elements may have used any of our builds. Put on one zero, their energies agreed within 0.13 meV per atom in nine of ten, but about one magnetic run in fifty ended in another state."}, "notes": ["A learned potential took the relaxation's first steps, and DFT finished it. No distortion of lower symmetry was looked for, except any that an order of spins or orbitals brings, so the crystal may be unstable against one.", "The values with spin–orbit coupling rest on a further run, with no atom moved. All the others leave it out. In our tests on six compounds, our DFT code and VASP differed by 0.01 eV per atom on average in the coupling's effect on the formation energy.", "The hull is built from a list of measured and predicted phases of these elements, in the same method. Most of those were relaxed by a learned potential and then loosely by DFT, which in a few left the potential's cell as it was.", "In our tests the cohesive energies of 22 transition metals missed by 0.4 eV per atom on average, and a compound carries its elements' errors in proportion.", "Without spin–orbit coupling, which lowers free atoms of Tl, Pb, Bi and Po, the cohesive energy is too high.", "The states at the Fermi level are averaged over about 0.1 eV.", "A label such as Tl1 counts that element's sites, in the structure's order.", "The formation energy is relative to hcp Tl, bcc W and O₂ molecules.", "Our list of phases has no other structure of this formula, so none was compared."], "structure": {"cell": {"a": 10.708, "b": 7.563, "c": 7.536}, "sites": [["Tl", "4c", 0, 0.4746, 0.25], ["Tl", "8d", 0.25, 0.25, 0], ["W", "4c", 0, 0.9959, 0.25], ["O", "4a", 0, 0, 0], ["O", "8e", 0.3584, 0, 0], ["O", "8g", 0.1237, 0.1892, 0.25], ["O", "8g", 0.1289, 0.8288, 0.25]], "relaxed_in": "r²SCAN", "before_relaxation": {"source": "a calculated one from the Alexandria database", "space_group": "Cmcm", "cell": {"a": 10.889, "b": 7.692, "c": 7.648}, "sites": [["Tl", "4c", 0, 0.4793, 0.25], ["Tl", "8d", 0.25, 0.25, 0], ["W", "4c", 0, 0.9977, 0.25], ["O", "4a", 0, 0, 0], ["O", "8e", 0.3594, 0, 0], ["O", "8g", 0.1241, 0.1876, 0.25], ["O", "8g", 0.1286, 0.8262, 0.25]]}}, "values": {"formation_energy_eV_per_atom": -1.33, "energy_above_hull_meV_per_atom": 39, "cohesive_energy_eV_per_atom": 4.43, "band_gap_eV": 0.0, "states_at_fermi_level_per_eV_per_atom": 0.09, "unenhanced_sommerfeld_coefficient_mJ_per_K2_per_mol_of_atoms": 0.2, "density_g_per_cm3": 9.89, "volume_Å3_per_atom": 13.87, "magnetic_order": "none", "formation_energy_with_spin_orbit_eV_per_atom": -1.293, "band_gap_with_spin_orbit_eV": 0.0, "states_at_fermi_level_with_spin_orbit_per_eV_per_atom": 0.09, "dimensions_of_bonding": 3, "is_polar": false, "nearest_neighbours_Å": {"W–O": 1.87, "Tl–O": 2.22}, "neighbours": {"Tl1": "6 O (4 at 2.43 and 2 at 2.53 Å) [distorted TlO₆ trigonal prism; 2 more O at 3.01 Å]", "Tl2": "6 O (2 at 2.22 and 4 at 2.36 Å) [TlO₆ octahedron, angles 74 to 106°]", "W": "6 O (2 at 1.87, 2 at 1.88 and 2 at 1.97 Å) [WO₆ octahedron, angles 84 to 95°]", "O1": "2 W at 1.88 Å (180° apart)", "O2": "4 Tl (2 at 2.22 and 2 at 2.43 Å)", "O3": "1 W at 1.97 Å and 3 Tl (2 at 2.36 and 1 at 2.53 Å)", "O4": "1 W at 1.87 Å and 2 Tl at 2.36 Å"}, "shortest_distances_of_other_pairs_Å": {"Tl–W": 3.62, "Tl–Tl": 3.69, "W–W": 3.77}, "lowest_mixture_of_other_formulas": [{"formula": "TlWO4", "space_group": "C2/c", "share_of_atoms": 0.545, "formation_energy_eV_per_atom": -1.857, "structure_is_by_analogy": true}, {"formula": "Tl2O3", "space_group": "Ia-3", "share_of_atoms": 0.455, "formation_energy_eV_per_atom": -0.783, "structure_is_from": "the Materials Project"}], "energy_above_that_mixture_meV_per_atom": 39}, "notes_on_the_results": {"notes": ["Through its 6 O, Tl1 shares edges with 6 Tl and 1 W, and corners with 4 Tl (Tl–O–Tl 113°). Through its 6 O, Tl2 shares edges with 4 Tl, and corners with 4 Tl (Tl–O–Tl 113 to 117°) and 4 W. Through its 6 O, W shares an edge with 1 Tl, and corners with 8 Tl and 2 W (W–O–W 180°).", "The relaxed crystal is itself among the listed phases, one from Alexandria.", "No lower state came from starting with parallel or opposed spins."]}, "run_times": {"relaxation_and_ground_state": ["The learned potential PET-MAD, first guess at the structure, which DFT may not use (22 atoms): 10 s on 4 vCPUs (AMD EPYC).", "Our DFT code, r²SCAN single point, 11 runs: from 12 s (22 atoms, 60 k-points, spin-polarised, light settings) to 74 s (44 atoms, 32 k-points, spin-polarised, light settings) on 4 vCPUs, summing to 5.3 min.", "Our DFT code, r²SCAN relaxation (22 atoms, 128 k-points, 6 steps): 53 s on 4 vCPUs (Intel Xeon 6975P-C).", "Our DFT code, r²SCAN single point with band energies (22 atoms, 144 k-points, bands at 140 k-points): 77 s on 4 vCPUs (Intel Xeon 6975P-C).", "Our DFT code, r²SCAN single point with density of states (22 atoms, 64 k-points, 512-point k-mesh for the density of states): 24 s on 4 vCPUs (Intel Xeon 6975P-C).", "Our DFT code, r²SCAN+SOC single point with density of states (22 atoms, 64 k-points, 512-point k-mesh for the density of states): 51 s on 16 vCPUs (AMD EPYC).", "Together these used 46 vCPU-minutes."]}}